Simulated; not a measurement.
{"formula": "ZnCN2", "space_group": "R-3m", "property": "relaxed structure and formation energy", "method": {"name": "r²SCAN", "program": "dft", "known_error": "On compounds other than oxides and halides in our tests, it missed measured formation enthalpies by 0.06 eV per atom and volumes by 1.6% on average. Its competing phases and elements may have used any of our builds. Put on one zero, their energies agreed within 0.13 meV per atom in nine of ten, but about one magnetic run in fifty ended in another state."}, "notes": ["A learned potential took the relaxation's first steps, and DFT finished it. No distortion of lower symmetry was looked for, except any that an order of spins or orbitals brings, so the crystal may be unstable against one.", "The hull is built from a list of measured and predicted phases of these elements, in the same method. Most of those were relaxed by a learned potential and then loosely by DFT, which in a few left the potential's cell as it was.", "The formation energy is relative to hcp Zn, graphite and N₂ molecules.", "The gap in r²SCAN is typically 20 to 30% too narrow, by our tests."], "values": {"formation_energy_eV_per_atom": -0.097, "energy_above_hull_meV_per_atom": 52, "cohesive_energy_eV_per_atom": 4.76, "band_gap_eV": 2.53, "gap_is_direct": false, "least_direct_gap_eV": 3.78, "density_g_per_cm3": 4.13, "volume_Å3_per_atom": 10.59, "magnetic_order": "none", "dimensions_of_bonding": 3, "is_polar": false, "nearest_neighbours_Å": {"C–N": 1.23, "Zn–N": 2.17}, "neighbours": {"Zn": "6 N at 2.17 Å [ZnN₆ octahedron, angles 84 to 96°]", "C": "2 N at 1.23 Å (180° apart)", "N": "1 C at 1.23 Å and 3 Zn at 2.17 Å"}, "shortest_distances_of_other_pairs_Å": {"Zn–Zn": 3.24}, "lowest_mixture_of_other_formulas": [{"formula": "Zn3N2", "space_group": "Ia-3", "share_of_atoms": 0.417, "formation_energy_eV_per_atom": -0.029, "structure_is_from": "the Materials Project"}, {"formula": "N2", "space_group": "Pa-3", "share_of_atoms": 0.333, "formation_energy_eV_per_atom": -0.016, "structure_is_from": "the Materials Project"}, {"formula": "C", "share_of_atoms": 0.25}], "energy_above_that_mixture_meV_per_atom": -80}, "measured": ["Measured on ZnCN2 (I-42d): band gap 4.32 eV (indirect gap).", "Measured on ZnCN2 (I-42d): volume 13.16 Å³/atom (293 K, diffraction)."], "structure": {"cell": {"a": 3.238, "c": 14.001}, "sites": [["Zn", "3a", 0, 0, 0], ["C", "3b", 0, 0, 0.5], ["N", "6c", 0, 0, 0.4125]], "relaxed_in": "r²SCAN", "before_relaxation": {"source": "a calculated one from the Open Quantum Materials Database", "space_group": "R-3m", "cell": {"a": 3.242, "c": 14.057}, "sites": [["Zn", "3a", 0, 0, 0], ["C", "3b", 0, 0, 0.5], ["N", "6c", 0, 0, 0.4122]]}}, "notes_on_the_results": {"notes": ["Through its 6 N, Zn shares edges with 6 Zn. That count leaves out C.", "The crystal lies 52 meV per atom above another structure of this formula, a measured one (COD 2011885) in space group I-42d. That structure has a formation energy of −0.149 eV per atom and 13.0 Å³ per atom, and is listed with 16 atoms in its primitive cell. On its own mesh of k-points, that structure's gap is 3.9 eV in r²SCAN.", "The relaxed crystal is itself among the listed phases, one built by analogy with a form of MgCN₂.", "No moments survive from a start with parallel spins.", "The band gap is indirect, from a point near k = (0, 0.19, 0.67) to the zone-boundary point k = (0.5, 0, 0.5). The least direct gap lies at Γ. Here k is in the reciprocal axes of the conventional cell."]}, "run_times": {"relaxation_and_ground_state": ["The learned potential PET-MAD, first guess at the structure, which DFT may not use (4 atoms): 11 s on 4 vCPUs (Intel Xeon).", "r²SCAN single point, 2 runs (4 atoms): 5 s (196 k-points, spin-polarised) and 6 s (1,323 k-points) on 4 vCPUs (AMD EPYC).", "r²SCAN relaxation (4 atoms, 196 k-points, 6 steps): 6 s on 4 vCPUs (AMD EPYC).", "r²SCAN single point with band energies, 3 runs (4 atoms, 196 k-points): from 4 s (bands at 52 k-points) to 6 s (bands at 151 k-points) on 4 vCPUs (AMD EPYC), summing to 15 s.", "Together these used 2.9 vCPU-minutes."]}}